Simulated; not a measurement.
{"formula": "Tl4HgF4", "space_group": "I4/m", "property": "effective masses", "method": {"name": "r²SCAN+rVV10 without spin–orbit coupling or phonons, as the bare bands' conductivity masses, averaged over each edge's carriers at 300 K", "program": "The DFT code and BoltzTraP2 26.3.1", "known_error": "In our tests against HSE06 with spin–orbit coupling, r²SCAN's mean masses were 8% off for the electrons of 12 semiconductors and 13% off for the holes of nine, which were mostly too light."}, "notes": ["A carrier's mass is the harmonic mean over directions.", "The distance to the next band is the least at one k-point, among the states within 0.1 eV of the edge.", "Spin–orbit coupling on its heavy atoms can change the masses markedly.", "Coordinates of k are in the reciprocal axes of the conventional cell.", "The remaining notes are on the crystal's structure and ground state.", "Without spin–orbit coupling, the gap in r²SCAN+rVV10 of a halide of Tl or Pb is typically about 10% too narrow.", "With spin–orbit coupling a gap in r²SCAN+rVV10 is usually too narrow, so it needn't be nearer the real one than the gap without."], "caution": "The crystal's structure or ground state is in some doubt; see the notes after the results.", "structure": {"cell": {"a": 8.8, "c": 5.115}, "sites": [["Tl", "8h", 0.2124, 0.4043, 0], ["Hg", "2a", 0, 0, 0], ["F", "8h", 0.0641, 0.6459, 0]], "relaxed_in": "r²SCAN+rVV10", "starting_structure": "a calculated one from the Alexandria database"}, "values": {"electron_mass_mₑ": 0.36, "electron_masses_by_direction_mₑ": {"in the ab plane": 0.33, "along c": 0.44}, "electron_density_of_states_mass_mₑ": 1.2, "effective_density_of_conduction_states_at_300_K_per_cm3": 3.2e+19, "conduction_bottom_at": "zone-boundary point k = (0.5, 0, 0.5)", "distance_to_the_next_conduction_band_eV": 0.96, "hole_mass_mₑ": 0.89, "hole_masses_by_direction_mₑ": {"in the ab plane": 0.87, "along c": 0.95}, "hole_density_of_states_mass_mₑ": 1.6, "effective_density_of_valence_states_at_300_K_per_cm3": 5.3e+19, "valence_top_at": "zone-boundary point k = (0.5, 0.5, 0)", "distance_to_the_next_valence_band_eV": 0.91}, "ground_state": {"method": "r²SCAN+rVV10", "program": "dft", "energy_above_hull_meV_per_atom": 51, "magnetic_order": "none"}, "notes_on_the_results": {"notes": ["The remaining notes are on the crystal's structure and ground state.", "The crystal's relaxation moved far from the starting structure.", "The crystal's strongest bonds, judged by their lengths, formed chains before its relaxation, and now form a three-dimensional network."]}, "run_times": {"this_property": ["r²SCAN+rVV10 single point with band energies (9 atoms, 45 k-points, bands at 42 k-points): 7 s on 4 vCPUs (Intel Xeon).", "r²SCAN+rVV10 single point with band energies, 5 runs (9 atoms, 45 k-points): from 9 s (bands at 239 k-points) to 10 s (bands at 320 k-points) on 16 vCPUs (Intel Xeon), summing to 47 s.", "BoltzTraP2, band interpolation and Boltzmann transport (9 atoms, 2 bands, 765 irreducible k-points): 22 s on 4 vCPUs (Intel Xeon).", "Together these used 14 vCPU-minutes."]}}